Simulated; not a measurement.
{"formula": "TiNb4", "space_group": "Fmmm", "property": "surface energy and work function", "of": {"face": "(1 1 1)", "termination": "half a plane of Ti, with Nb at 0.54 Å beneath it as cut"}, "method": {"name": "r²SCAN on a slab", "program": "dft", "known_error": "In our r²SCAN tests on four faces of Fe and Ni, work functions were 0.25 to 1.0 eV too low, and Fe's mean surface energy matched measurement; other magnets' are untested."}, "notes": ["The slab was started in the crystal's magnetic order, and no other was tried at the face.", "The surface stress is rough: in our test on one face of a metal, it went from 0.8 to 1.9 N/m with the mesh and the thickness.", "The moments are sizes, for each element's outermost atoms, however deep those lie. Each is within a sphere whose radius is about 0.4 of its atom's shortest bond, so a change in that bond at the face changes the value by that alone.", "The cut leaves half of one plane on each side, and a face that ends in a whole plane can have very different values.", "The slab is bare and stoichiometric. A learned potential (PET-OMat) chose its cut and starting positions, from which r²SCAN relaxed it. A reconstruction may have been missed, and no other thickness was tried.", "The remaining notes are on the crystal's structure and ground state.", "r²SCAN can give a metal moments that are too large, or that the real one lacks, and can choose the wrong order."], "caution": "The crystal's structure or ground state is in some doubt; see the notes after the results.", "structure": {"cell": {"a": 3.314, "b": 4.542, "c": 23.775}, "sites": [["Ti", "4a", 0, 0, 0], ["Nb", "8i", 0, 0, 0.1996], ["Nb", "8i", 0, 0, 0.401]], "relaxed_in": "r²SCAN", "starting_structure": "a calculated one, made by putting other elements into a structure from the Materials Project or the Crystallography Open Database and relaxing it with the learned potential PET-OMat", "slab": {"atoms": 40, "thickness_A": 10.8, "surface_cell": {"a": 2.76, "b": 23.95, "gamma": 92.2}}}, "values": {"surface_energy_J_per_m2": 2.4, "work_function_eV": 3.96, "tensile_surface_stress_averaged_over_directions_N_per_m": 1.6, "outer_atoms_move_out_from_slab_middle_A": {"Ti": -0.24}, "moment_within_spheres_of_topmost_atoms_μB": {"Ti": 0.9}, "their_moment_within_spheres_in_the_crystal_μB": {"Ti": 0.6}}, "ground_state": {"method": "r²SCAN", "program": "dft", "energy_above_hull_meV_per_atom": 16, "magnetic_order": "antiferromagnetic"}, "notes_on_the_results": {"notes": ["The cut breaks 42.4 Nb–Nb (2.86 to 3.31 Å), 12.1 Ti–Nb (2.88 to 3.27 Å) and 6.1 Ti–Ti (2.86 to 3.31 Å) bonds per nm², for the two new faces together.", "Another cut of this face gives 2.38 J/m².", "The remaining notes are on the crystal's structure and ground state.", "In its magnetic order, a distortion strains the crystal by up to 2.0%, which is averaged out in the structure that is given."]}, "run_times": {"this_property": ["The learned potential PET-OMat, first guess at the structure, which DFT may not use (10 atoms): 8 s on 4 vCPUs (AMD EPYC).", "The learned potential PET-OMat, screening and relaxations of candidate slabs, 3 runs (at most 96 atoms): from 46 s (1 face) to 99 s (14 faces) on 16 vCPUs (AMD EPYC), summing to 3.2 min.", "r²SCAN relaxation in a fixed cell, 4 runs (spin-polarised, cell with vacuum): from 57 s (10 atoms, 98 k-points, 7 steps) to 21 min (40 atoms, 28 k-points, 6 steps) on 16 vCPUs (Intel Xeon), summing to 35 min.", "r²SCAN single point, 8 runs (spin-polarised): from 70 s (10 atoms, 1,200 k-points) to 10 min (30 atoms, 100 k-points, cell with vacuum) on 16 vCPUs (Intel Xeon), summing to 32 min.", "Together these used 19 vCPU-hours.", "These runs were for 4 cuts of its faces together."]}}